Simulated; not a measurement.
{"formula": "CaEuAu2In4", "space_group": "Amm2", "property": "magnetic ground state among collinear orders", "method": {"name": "r²SCAN", "program": "dft", "known_error": "On compounds whose moments are Eu's in our tests, it told rightly whether a magnet has a net moment or is an antiferromagnet in 40 of 65, gave a net moment to 25 of the 51 antiferromagnets, and gave moments to all 6 that have no magnetic order. Its competing phases and elements may have used any of our builds. Put on one zero, their energies agreed within 0.13 meV per atom in nine of ten, but about one magnetic run in fifty ended in another state."}, "notes": ["The moments are spins alone, and a site's is that within a sphere whose radius is about 0.4 of its atom's shortest bond.", "The values with spin–orbit coupling rest on a further run, with no atom moved and the spins started along c. All the others leave it out.", "r²SCAN puts Eu's filled 4f levels too high, which narrows the gap of a compound of divalent Eu or closes it, and its volume can be 5% too small.", "r²SCAN can choose the wrong magnetic order in a metal."], "caution": "Some of these results are doubtful; see the notes after them.", "values": {"magnetic_order": "antiferromagnetic", "kind_of_order_is_decided_in_this_method": false, "net_moment_μB_per_formula_unit": 0.0, "site_moments_μB": {"Eu": [6.84, -6.84]}, "with_spin_orbit": {"sizes_of_spin_moments_μB": {"Eu": 6.79}}, "without_it_on_the_same_k_points": {"sizes_of_spin_moments_μB": {"Eu": 6.84}}, "list_of_orders": [{"order": "the ground state's order (spins opposed in all of the Eu–Eu pairs at 4.62 Å, half at 5.97 Å and all at 7.57 Å)", "energy_meV_per_magnetic_atom": -1.8}, {"order": "parallel spins", "energy_meV_per_magnetic_atom": 0}, {"order": "spins opposed in all of the Eu–Eu pairs at 4.62 Å, half at 5.97 Å and none at 7.57 Å", "energy_meV_per_magnetic_atom": 1.4}, {"order": "spins opposed in none of the Eu–Eu pairs at 4.62 Å, all at 5.97 Å and none at 7.57 Å", "energy_meV_per_magnetic_atom": 2.1}]}, "structure": {"cell": {"a": 7.574, "b": 4.62, "c": 11.016}, "sites": [["Ca", "2a", 0, 0, 0], ["Eu", "2b", 0.5, 0, 0.151], ["Au", "2a", 0, 0, 0.2857], ["Au", "2b", 0.5, 0, 0.8645], ["In", "4c", 0.1975, 0, 0.7118], ["In", "4c", 0.2998, 0, 0.4406]], "relaxed_in": "r²SCAN", "starting_structure": "a calculated one from the Open Quantum Materials Database"}, "ground_state": {"method": "r²SCAN", "program": "dft", "energy_above_hull_meV_per_atom": 1}, "notes_on_the_results": {"notes": ["By their coarse meshes of k-points, the list's energies can be several meV off.", "The magnetic order is undecided, since the lowest states are too close to rank with confidence. One of them has a net moment of 7.1 μB per formula unit, and the values are for another. Spins are opposed in all of the Eu–Eu pairs at 4.62 Å and in half at 5.97 Å. The spins form alternating (111) layers, 3.7 Å apart.", "This is the lowest state found from six collinear starts. The list's distances and energies, per Eu, are from rougher runs with fewer k-points, on the structure relaxed from parallel spins. With the full k-points, and relaxed only where that promised a gain, this state lies 1.2 meV per Eu below parallel spins. Relaxing this order promised next to no gain, so its structure is the one to which the parallel start relaxed. The list leaves out further states, from +2.1 up.", "Spin–orbit coupling takes the ground state's density of states at the Fermi level from 0.37 to 0.47 per eV per atom."]}}